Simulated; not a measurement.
{"formula": "Cs4Pb3F10", "space_group": "I4/mmm", "property": "orbital make-up of the electronic states", "method": {"name": "r²SCAN, with Löwdin's projections of the states", "program": "our DFT code", "known_error": "In our tests on 61 crystals, our DFT code and VASP agreed within 0.05 eV on a centre and 1 point on a share nine times in ten, but another choice of orbitals often changes a share by 10 to 60% of itself, and typically moves a centre by 0.1 eV, or by 0.3 for an early metal's d and 0.7 for a metal's p."}, "notes": ["Our DFT code projects the states on free atoms' orbitals, made orthogonal by Löwdin's method, and our own script averages over energy, so counts and shares are approximate.", "A shell's centre is the mean energy of the middle 80% of its filled states, over all its element's atoms, and its marks are the means around their 10% and 90% points. Its count includes its share of the bonds, so a formally empty shell has one too.", "What a shell has below the lowest energy that is counted, as in the 2s bands of N, O and F, is left out, so its count can be short.", "Energies are from the valence-band top, and states are counted down to −12 eV, or −17 for Cs 5p and Pb 6s. A shell may have gaps between its marks, so its centre is a mean and needn't be a level. Weight in a distant band can pull a mark far out, and the centre too.", "The shares of the highest filled and the lowest empty state are means over any states that are degenerate with them. Those within 0.3 eV can differ, since a flatter band nearby can outweigh that state.", "The rest of the states lies in shells that aren't named, such as most elements' outer s, or in no orbital, as between the atoms. Most metals' empty p shells aren't projected on, so their neighbours' counts and shares take in part of that weight.", "The empty d shell of Cs isn't projected on, so the other atoms' shares take in part of that weight.", "These states are calculated without spin–orbit coupling, which would split Cs 5p and Pb 6p.", "The remaining notes are on the crystal's structure and ground state.", "Without spin–orbit coupling, the gap in r²SCAN of a halide of Tl or Pb is typically about 10% too narrow.", "With spin–orbit coupling a gap in r²SCAN is usually too narrow, so it needn't be nearer the real one than the gap without."], "structure": {"cell": {"a": 4.832, "c": 34.177}, "sites": [["Cs", "4e", 0, 0, 0.296], ["Cs", "4e", 0, 0, 0.4302], ["Pb", "2a", 0, 0, 0], ["Pb", "4e", 0, 0, 0.1423], ["F", "4c", 0, 0.5, 0], ["F", "4e", 0, 0, 0.0707], ["F", "4e", 0, 0, 0.2124], ["F", "8g", 0, 0.5, 0.1412]], "relaxed_in": "r²SCAN", "starting_structure": "a calculated one from the Alexandria database"}, "values": {"filled_shells": {"Cs 5p": {"electrons_per_atom": 5.9, "centre_eV": -8.01, "lower_mark_eV": -8.2, "upper_mark_eV": -7.6}, "Pb 6s": {"electrons_per_atom": 1.9, "centre_eV": -5.69, "lower_mark_eV": -8.4, "upper_mark_eV": -1.1}, "Pb 6p": {"electrons_per_atom": 0.7, "centre_eV": -4.68, "lower_mark_eV": -7.0, "upper_mark_eV": -2.7}, "F 2p": {"electrons_per_atom": 5.7, "centre_eV": -3.77, "lower_mark_eV": -5.2, "upper_mark_eV": -2.9}}, "shares_within_0.3_eV_of_the_valence_band_top_percent": {"F 2p": 57, "Pb 6s": 39, "Pb 6p": 3, "the rest": 1}, "shares_within_0.3_eV_of_the_conduction_band_bottom_percent": {"Pb 6p": 80, "F 2p": 2, "the rest": 18}, "shares_of_the_highest_filled_state_percent": {"F 2p": 58, "Pb 6s": 40, "Pb 6p": 1, "the rest": 1}, "shares_of_the_lowest_empty_state_percent": {"Pb 6p": 81, "the rest": 19}}, "ground_state": {"method": "r²SCAN", "program": "our DFT code", "energy_above_hull_meV_per_atom": 11, "magnetic_order": "none"}, "notes_on_the_results": {"notes": ["The highest energy at which Cs 5p holds most of the states is −7.66 eV, with no empty range between that and the next filled states."]}, "run_times": {"this_property": ["Our DFT code, r²SCAN single point with density of states (17 atoms, 6×6×6 k-mesh, 12×12×12 k-mesh for the density of states): 67 s on 16 vCPUs (Intel Xeon)."]}}